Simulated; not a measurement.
{"formula": "Ba3GeO", "space_group": "Pnma", "property": "lattice thermal conductivity", "of": {"temperature_K": 600}, "method": {"name": "the phonons' Boltzmann equation with three-phonon, four-phonon and isotope scattering, and wave-like tunnelling between branches, on forces from r²SCAN+rVV10", "program": "The DFT code, phono3py 4.13 and FourPhonon 1.3, with our own scripts for the force constants", "known_error": "In our tests near 300 K, some in PBEsol, crystals that were too anharmonic for this method or had imaginary modes came out at 0.3 to 4 times the measured value."}, "notes": ["The crystal is taken as perfectly ordered, and any mixing of its elements on one kind of site, as in a solid solution, would usually lower the conductivity, and greatly if their masses differ widely.", "Wavevectors q are in the reciprocal axes of the conventional cell."], "caution": "Some of these results are doubtful; see the notes after them.", "structure": {"cell": {"a": 7.58, "b": 10.705, "c": 7.511}, "sites": [["Ba", "4c", 0.0148, 0.25, 0.073], ["Ba", "8d", 0.217, 0.0379, 0.7162], ["Ge", "4c", 0.4706, 0.25, 0.9902], ["O", "4a", 0, 0, 0]], "relaxed_in": "r²SCAN+rVV10", "starting_structure": "a calculated one from the Materials Project"}, "values": {"conductivity_W_per_m_K": null}, "ground_state": {"method": "r²SCAN+rVV10", "program": "dft", "energy_above_hull_meV_per_atom": 0, "magnetic_order": "none"}, "notes_on_the_results": {"notes": ["The conductivity isn't settled, since at 600 K the calculated widths of its phonons are on average 12.0% of their frequencies, and we trust this perturbation theory only up to 8%. The fitted force constants give no imaginary phonon.", "The solution itself came to 0.68 W/(m K), as a mean over directions. That and the figures below may be far off, and count as no values. In our tests, crystals that were too anharmonic mostly came out at 0.4 to 0.9 times their measured conductivities, but CuI at 4 times. The force constants were fitted to the forces in 70 randomly displaced supercells, with Born charges found by perturbation theory with r²SCAN.", "By direction, the solution came to 0.65 W/(m K) along a, 0.68 along b and 0.71 along c.", "The heat capacity is 1.35 MJ/(m³ K). In displacements as large as classical thermal motion's, the cubic forces are 28% of the harmonic ones. The strongest bonds set that figure, which says little of a loosely held atom. Over all the modes, most of which carry little heat, the phonons' widths are on average 12.0% of their frequencies. Four-phonon collisions make 18% of the scattering of those that carry the heat.", "Half of the heat is carried by phonons below 32 cm⁻¹, and nine tenths below 224, in a spectrum that reaches 306 and whose widest gap runs from 157 to 180. Half is carried by free paths of over 4.0 nm, in modes that hold 1.5% of the heat capacity. Half is carried by phonons that are faster than 1.8 km/s, and half by those that live longer than 2.7 ps. These medians follow whichever modes still carry the heat, so more scattering can raise them.", "By frequency, in steps of 25 cm⁻¹ from zero, the shares of the heat are 38, 24, 13, 6, 3, 2, 0, 1, 3 and 6%, with 4% above 250. By branch, counted from the lowest at each wavevector, the first 6 carry 19, 20, 13, 1, 1 and 2%, and the other 54 together 44%.", "These are the 8 modes with the largest shares of the heat on this mesh of 405 wavevectors, each with its number of equivalent wavevectors, its frequency, speed and lifetime, and their joint share: branch 1 at q = (1/9, 1/5, 1/9), ×8, 18 cm⁻¹, 1.8 km/s, 19 ps, 2.8%; branch 3 at q = (0, 0, 1/9), ×2, 18 cm⁻¹, 3.5 km/s, 18 ps, 2.7%; branch 1 at q = (0, 0, 1/9), ×2, 10 cm⁻¹, 2.0 km/s, 53 ps, 2.6%; branch 2 at q = (1/9, 0, 0), ×2, 10 cm⁻¹, 2.1 km/s, 43 ps, 2.4%; branch 1 at q = (1/9, 0, 1/9), ×4, 13 cm⁻¹, 1.7 km/s, 33 ps, 2.3%; branch 2 at q = (0, 1/5, 0), ×2, 13 cm⁻¹, 2.0 km/s, 32 ps, 2.2%; branch 2 at q = (1/9, 0, 1/9), ×4, 14 cm⁻¹, 1.9 km/s, 26 ps, 2.2%; branch 3 at q = (1/9, 1/5, 0), ×4, 28 cm⁻¹, 3.2 km/s, 7.7 ps, 2.1%. The modes nearest Γ also stand for the longer waves that the mesh misses, so their shares, and those of the lowest frequencies, depend on the mesh. The four-phonon rates are sampled at random, so the lifetime and share of a mode that is scattered mostly that way can be far off.", "It would be 16% higher without four-phonon scattering, the same with one isotope of each element, and the same by relaxation times, which treat every collision as resisting the flow. Tunnelling between modes gives 36% of it, or 0.25 W/(m K), which is left out of the shares of the heat above. Tunnelling isn't calculated again for any figure in grains, with one isotope or without four-phonon scattering. Our own correction for the longest sound waves, which phono3py's mesh samples poorly, gives 8% of the conductivity. In grains of 100 nm, whose walls scatter every phonon, it is 0.62 W/(m K), or 91% as much.", "At 600 K its phonons are strongly damped. Heat then also shifts their frequencies, which is left out, and can change the value by a third or more.", "A separate calculation of its harmonic spectrum, by frozen waves, found no imaginary mode at its own wavevectors.", "The remaining notes are on the crystal's structure and ground state.", "In r²SCAN+rVV10, a gap as narrow as this crystal's is often half the real one, or less."]}, "run_times": {"this_property": ["Drawing of randomly displaced supercells: 1 s on 4 vCPUs (Intel Xeon).", "r²SCAN+rVV10 single point, 74 runs: from 26 s (60 atoms, 12 k-points) to 3.3 min (100 atoms, 16 k-points) on 16 vCPUs, summing to 84 min.", "r²SCAN DFPT permittivity and Born charges with their ground state (20 atoms, 72 k-points, 486-point k-mesh for the density and further k-points of its own for the field's response): 10 s on one H100 GPU.", "phono3py and FourPhonon, phonon Boltzmann transport with three-phonon scattering and randomly sampled four-phonon processes, after a fit of force constants to given forces (20 atoms, 405 three-phonon q-points): 4.5 min on 16 vCPUs (AMD EPYC).", "Together these used 24 vCPU-hours and 10 s of an H100."]}}